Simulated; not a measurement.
{"formula": "Li2FeSiO4", "space_group": "Pmn2_1", "property": "refractive index and optical absorption", "method": {"name": "r²SCAN+U by independent particles, moved to HSE06's gap, without excitons, local fields, phonons or spin–orbit coupling", "program": "dft", "known_error": "We have no test on magnets, and in our tests on 54 other crystals with direct gaps over 1.2 eV, it missed the refractive index measured below the gap by 3% on average."}, "notes": ["In a magnet one shift for all transitions is crude, and those within an ion's own shell, which colour many such crystals, are missing.", "The onsets share the error of HSE06's gap. In our tests on 44 magnetic insulators of 3d metals, HSE06 missed the measured gap, mostly an edge of absorption, by 0.7 eV on average, and was usually too wide.", "The remaining notes are on the crystal's structure and ground state.", "In our tests on oxides, the gap in r²SCAN with a U missed measured ones by 0.5 eV on average, and was about as often too wide as too narrow.", "r²SCAN+U can choose the wrong magnetic order, or give one to a crystal that really has none."], "caution": "Some of these results are doubtful; see the notes after them.", "structure": {"cell": {"a": 6.282, "b": 5.305, "c": 4.926}, "sites": [["Li", "4b", 0.25, 0.1689, 0], ["Fe", "2a", 0, 0.3211, 0.493], ["Si", "2a", 0, 0.6695, 0.0091], ["O", "2a", 0, 0.3737, 0.9115], ["O", "2a", 0, 0.6795, 0.3406], ["O", "4b", 0.2136, 0.8144, 0.898]], "relaxed_in": "r²SCAN+U (U = 2.5 eV on Fe)", "starting_structure": "a measured one from the Crystallography Open Database"}, "values": {"refractive_index_at_long_wavelengths": 1.7, "electronic_permittivity": 2.9, "refractive_index_at_589_nm": 1.73, "refractive_index_at_589_nm_by_polarisation": {"along a": 1.72, "along b": 1.72, "along c": 1.73}, "birefringence_at_long_wavelengths": 0.009, "birefringence_at_589_nm": 0.01, "abbe_number": 45, "onset_of_direct_absorption_at_1_per_μm_eV": 3.95, "onset_above_band_gap_eV": 0.23, "onset_of_direct_absorption_at_10_per_μm_eV": 6.42, "direct_absorption_at_589_nm_per_μm": 0, "efficiency_of_an_ideal_solar_cell_0.5_μm_thick_by_direct_absorption_percent": 0.1}, "ground_state": {"method": "r²SCAN+U", "program": "dft", "energy_above_hull_meV_per_atom": 0, "magnetic_order": "antiferromagnetic"}, "notes_on_the_results": {"notes": ["Every transition is moved up by 0.64 eV, which makes the least direct gap 3.72 eV, as in HSE06. That is also its band gap.", "The transition across r²SCAN+U's least direct gap is weak: its Kane energy 2|p|²/m is 0.03 eV, as a mean over polarisations (0.00 along a, 0.10 along b and 0.00 along c). The first transition at that point whose mean Kane energy is 1 eV or more lies 2.68 eV higher.", "Some polarisation reaches 1 per μm at 3.93 eV, but from 4.31 to 5.19 eV none does, and only at 5.45 eV do they all. By axis, it is first reached at 5.44 eV along a, 3.93 eV along b and 4.02 eV along c. In between, the strongest absorption falls back to 0.13 per μm, at 4.84 eV.", "Up to 11 eV, the mean ε₂, smoothed, has peaks of 0.17 at 4.1 eV, 0.49 at 5.6 eV and 1.8 at 7.0 eV.", "The order of its spins splits polarisations that the given structure makes alike, so the spread of the onsets is unsure, and the birefringence may owe something to that order.", "A weaker band lies below the main absorption, and the onset at 1 per μm may be either's.", "The remaining notes are on the crystal's structure and ground state.", "The lowest calculated mixture of competing phases rests on the fitted energy of Fe, with which that metal's compounds are usually off by 0.1 eV for each of its atoms, and seldom by over 0.3. Alloys and other metal-rich compounds of Fe are left out in r²SCAN+U, and one of them might lower the mixture."]}, "run_times": {"this_property": ["HSE06 single point (32 atoms, 16 k-points, spin-polarised): 32 s on 16 vCPUs (AMD EPYC).", "r²SCAN+U single point with independent-particle optics, 2 runs (32 atoms, 120 k-points, spin-polarised): 74 s (1 k-point for the optics, 66 empty bands) and 20 min (99 empty bands) on 16 vCPUs (AMD EPYC).", "Together these used 5.9 vCPU-hours."]}}